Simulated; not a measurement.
{"formula": "K2BiPuO6", "space_group": "Fm-3m", "property": "refractive index and optical absorption", "method": {"name": "r²SCAN by independent particles, moved to HSE06's gap, without excitons, local fields, phonons or spin–orbit coupling", "program": "dft", "known_error": "We have no test on magnets, and in our tests on 54 other crystals with direct gaps over 1.2 eV, it missed the refractive index measured below the gap by 3% on average."}, "notes": ["Spin–orbit coupling, which is left out, splits a partly filled f shell, and may change the gap and this spectrum markedly.", "The onsets share the error of HSE06's gap. We have no test on such magnets, and in our tests on four magnetic dioxides of actinides HSE06 missed the measured gap by 0.3 eV on average.", "The remaining notes are on the crystal's structure and ground state.", "A partly filled 5f shell has several states in r²SCAN, and a calculation can end in one that is up to 0.1 eV per atom above the lowest, with another gap and another ranking of the magnetic orders.", "r²SCAN puts the filled 5f levels of plutonium too high and the empty ones too low, so the real gap may be much wider than r²SCAN's, as it was by 1.5 to 2 eV in our tests of three dioxides.", "The ground state's two gaps alone don't show whether spin–orbit coupling has inverted the bands.", "With spin–orbit coupling a gap in r²SCAN is usually too narrow, unless the bands are inverted, so it needn't be nearer the real one than the gap without.", "r²SCAN can choose the wrong magnetic order, or give one to a crystal that really has none."], "caution": "Some of these results are doubtful; see the notes after them.", "values": {"refractive_index_at_long_wavelengths": 2.6, "electronic_permittivity": 6.75, "refractive_index_at_589_nm": 3.09, "abbe_number": null, "onset_of_direct_absorption_at_1_per_μm_eV": 2.22, "onset_above_band_gap_eV": 0.29, "onset_of_direct_absorption_at_10_per_μm_eV": 2.71, "direct_absorption_at_589_nm_per_μm": 0, "efficiency_of_an_ideal_solar_cell_0.5_μm_thick_by_direct_absorption_percent": 15.4}, "structure": {"cell": {"a": 8.607}, "sites": [["K", "8c", 0.25, 0.25, 0.25], ["Bi", "4a", 0, 0, 0], ["Pu", "4b", 0.5, 0.5, 0.5], ["O", "24e", 0.2665, 0, 0]], "relaxed_in": "r²SCAN", "starting_structure": "a calculated one from the Alexandria database"}, "ground_state": {"method": "r²SCAN", "program": "dft", "energy_above_hull_meV_per_atom": 2, "magnetic_order": "antiferromagnetic"}, "notes_on_the_results": {"notes": ["Every transition is moved up by 0.75 eV, which makes the least direct gap 2.13 eV, as in HSE06. The band gap in HSE06 is 1.93 eV, and without phonons nothing is absorbed between the two.", "The transition across r²SCAN's least direct gap is forbidden or nearly so: its Kane energy 2|p|²/m is under 0.01 eV. The first transition at that point whose mean Kane energy is 1 eV or more lies 0.82 eV higher.", "Up to 9 eV, the mean ε₂, smoothed by 0.1 eV, has peaks of 17 at 3.1 eV, 5.0 at 4.2 eV, 7.1 at 5.4 eV and 2.6 at 7.1 eV.", "The mean index rises by 0.6225 from 656 to 486 nm, for an Abbe number of 3.4, which doesn't count, since the crystal absorbs at or near those wavelengths.", "Sunlight (AM1.5G) offers 16.2 mA/cm² above the band gap of 1.93 eV, of which a film 500 nm thick on a mirror, with no reflection at its front, absorbs 10.3 by direct transitions. With only the radiative loss of a perfect absorber with that gap, a film's efficiency would be 15.4%.", "In a magnet one shift for all transitions is crude, and those within an ion's own shell, which colour many such crystals, are missing. Its magnetic order, with its orbitals, has less symmetry than the given structure, and so adds to any difference between polarisations. Domains, or warmth, would average that part out. With Bi and Pu, spin–orbit coupling could lower the edge by anything from almost nothing to about 1.2 eV, and no value from this spectrum is corrected for that. If p, d or f levels of Bi and Pu form a band edge, spin–orbit coupling mixes them, which can brighten a weak or forbidden transition, though not one that parity forbids. r²SCAN misplaces the f levels of Pu, so the transitions from or to them are unreliable.", "The order of its spins splits polarisations that the given structure makes alike, so the spread of the onsets is unsure, and the birefringence may owe something to that order.", "The remaining notes are on the crystal's structure and ground state.", "The ground state's moments on plutonium are the spins alone, without the orbital moments that spin–orbit coupling brings. The real moments on plutonium, and their order, may be quite different, or they may vanish."]}, "run_times": {"this_property": ["HSE06 single point with band energies (20 atoms, 25 k-points, bands at 3 k-points, spin-polarised): 3.0 min on 16 vCPUs (AMD EPYC).", "PBEsol+U single point, 2 runs (20 atoms, 16 k-points, spin-polarised): 11 to 16 s each on 4 vCPUs.", "PBEsol+U search for the lowest filling of the orbitals (20 atoms, 16 k-points, spin-polarised, light settings): 12 s on 4 vCPUs (Intel Xeon).", "HSE06 single point (20 atoms, 25 k-points, spin-polarised): 2.1 min on 16 vCPUs (AMD EPYC).", "r²SCAN single point with independent-particle optics, 2 runs (20 atoms, 108 k-points, spin-polarised): 27 s (1 k-point for the optics, 51 empty bands) and 14 min (90 empty bands, k·p interpolation between the k-points) on 16 vCPUs (AMD EPYC).", "Together these used 5.1 vCPU-hours."]}}